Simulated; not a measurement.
{"formula": "GaP", "space_group": "F-43m", "property": "a dopant's or impurity's charge states, levels and formation energy", "of": {"defect": "B on Ga's site"}, "series": ["Guests on Ga's site in GaP (F-43m)", "B on Ga's site in different crystals"], "results": {"r²SCAN": {"method": {"name": "r²SCAN supercell at one k-point, searched from several starting structures in PBEsol, corrected for its size, and set against HSE06's band edges, with the energies of the states that are stable or nearly so from a larger supercell of 128 atoms", "program": "VASP 6.6.1 for the supercells and the alignment of the band edges, and our DFT code for the host's permittivities, gap in HSE06 and competing phases, with our own scripts for the search, the relaxations and the size correction", "known_error": "As it's run here, against 16 measured levels of s and p elements on a site (12 in Si or Ge), this method was 0.09 eV off on average, or 7% of the gap (34% at worst), where guessing mid-gap is 31% off. That passed our mark. It gave no value for 2 more. The tests of the method as it's run here weren't blind: the calculation, and our rules for which values count, were refined after results on those cases had been seen, though nothing was fitted to them. Formation energies were checked only for 8 interstitial 3d metals in Si, and were 0.43 eV (16%) from measured ones on average, and mostly too low.", "formation_energies": "They are VASP's, all raised by 0.01 eV, which is our DFT code's difference from it on single points at a charge of 0, each with its own elements. That is because VASP's PAW files here are lighter."}, "values": {"host_band_gap_in_HSE06_eV": 2.26, "stable_charges": [0], "transition_levels": [], "formation_energy_with_fermi_level_at_valence_band_top_eV": {"0": 1.27, "-1": 3.66}, "formation_energy_with_fermi_level_in_mid_gap_eV": 1.27, "growth_for_these_energies": {"favours_the_defect": "most", "chemical_potentials_from_elements_at_0_K_eV": {"B": -0.26, "Ga": -0.35}, "in_equilibrium_with": ["solid BP from the Materials Project"]}}, "bader_charges": {"method": "Bader's partition of r²SCAN's density in our DFT code, on VASP's structures and spins, in units of e. They are usually much smaller than formal charges.", "by_the_cell's_charge": {"0": {"guest": 0.53, "atom_that_it_replaces": 0.92, "nearest_neighbours": [{"element": "P", "count": 4, "mean_charge": -0.79, "in_the_perfect_crystal": -0.92}]}}}, "second_code": {"method": "Our DFT code repeated the stable states in r²SCAN as single points on VASP's structures and spins, with its own PAW files and its own energies of the elements. It then searched each for a lower electronic state, with the spin free and the atoms held. The structures, the band edges, any change in a larger supercell and any hydrogen-like estimate are taken from the first calculation, so those aren't checked.", "formation_energy_from_the_elements_in_mid_gap": {"VASP_eV": 1.34, "dft_eV": 1.35, "difference_as_percent": 0.8}, "search_by_charge": {"0": "It found no state more than 0.05 eV lower."}}}, "HSE06": {"method": {"name": "HSE06 supercell at one k-point, with the atoms relaxed from where r²SCAN left them after a search in PBEsol, and corrected for its size, with r²SCAN's changes of energy in a larger supercell of 128 atoms", "program": "Our DFT code, after the semilocal runs in VASP 6.6.1, with our own scripts for the search, the relaxations and the size correction", "known_error": "As it's run here, against 18 measured levels of s and p elements on a site (13 in Si or Ge), this method was 0.08 eV off on average, or 9% of the gap (36% at worst), and mostly too high, where guessing mid-gap is 32% off. That passed our mark. The tests of the method as it's run here weren't blind: the calculation, and our rules for which values count, were refined after results on those cases had been seen, though nothing was fitted to them."}, "values": {"host_band_gap_eV": 2.26, "stable_charges": [0], "transition_levels": []}}, "DD-RSH-CAM": {"method": {"name": "DD-RSH-CAM supercell at one k-point, with the atoms relaxed from where r²SCAN left them after a search in PBEsol, and corrected for its size, with r²SCAN's changes of energy in a larger supercell of 128 atoms", "program": "Our DFT code, after the semilocal runs in VASP 6.6.1, with our own scripts for the search, the relaxations and the size correction", "known_error": "As it's run here, against 16 measured levels of s and p elements on a site (13 in Si or Ge), this method was 0.10 eV off on average, or 10% of the gap (42% at worst), and mostly too high, where guessing mid-gap is 31% off. That passed our mark. It gave no value for 2 more. The tests of the method as it's run here weren't blind: the calculation, and our rules for which values count, were refined after results on those cases had been seen, though nothing was fitted to them."}, "values": {"host_band_gap_eV": 2.31, "stable_charges": [0], "transition_levels": []}}}, "agreement": "The functionals r²SCAN, HSE06 and DD-RSH-CAM agree that this defect stays neutral, with no donor or acceptor level. These results aren't independent: the hybrids start from r²SCAN's structures and spins, or from each other's, and try no other charge, and r²SCAN takes HSE06's band edges.", "formation_energy_from_the_elements_in_mid_gap": {"about": "The guest comes from its element at 0 K, and any atom that it replaces returns to its own, so no compound limits their chemical potentials. The Fermi level is in the middle of HSE06's gap, and each method has its own lowest charge there. The elements have r²SCAN's structures and magnetic orders in each method, but for weak moments and moves worth under 0.05 eV, and any change that r²SCAN found in a larger supercell is added in each. Unless it's noted otherwise, the r²SCAN and rev-vdW-DF2 values are VASP's, shifted by our DFT code's difference from it on single points in r²SCAN. The HSE06 value comes from the same code and supercells as its levels, with no dispersion forces. The rev-vdW-DF2 value comes from single points in VASP on r²SCAN's structures and spins, at each charge within 0.5 eV of the lowest in r²SCAN. HSE06's and rev-vdW-DF2's formation energies haven't been checked against measurements.", "r²SCAN": {"program": "VASP, shifted towards our DFT code", "charge": 0, "energy_eV": 1.35}, "HSE06": {"program": "our DFT code", "charge": 0, "energy_eV": 1.33, "by_charge_with_fermi_level_at_valence_band_top_eV": {"0": 1.33}}, "rev-vdW-DF2": {"program": "VASP, shifted towards our DFT code", "charge": 0, "energy_eV": 1.01}, "agreement": {"on_the_sign": "they agree", "spread_eV": 0.34, "spread_as_percent_of_the_mean_size": 28}}, "explaining_quantities": {"about": "These are for the first supercell, and the charges that came out stable, except those whose energy is only an estimate. Each functional relaxes from the last one's structure, and stops once it's predicted to gain under 8 meV more (16 in r²SCAN, after its first step), so distances may be a few hundredths of an Å off its own minimum, or still the last one's. One k-point can split bonds that should be equal, by as much as 6% for a soft centre in a narrow gap, and so a splitting of that size doesn't show a real distortion. A guest's move off its site may be false too. Orbitals are Kohn–Sham ones at the supercell's one k-point, which misses the band edges, and count from that functional's own valence-band top with no correction for the cell's charge, so they aren't transition levels. The nearest atoms needn't all be bonded.", "host_band_edges_on_r²SCAN's_structure_with_the_mean_potentials_aligned": {"r²SCAN": {"valence_band_top_eV": 0.0, "conduction_band_bottom_eV": 1.85}, "HSE06": {"valence_band_top_eV": -0.25, "conduction_band_bottom_eV": 2.01}}, "host_static_permittivity_in_r²SCAN_principal_values": [11.4, 11.4, 11.4], "r²SCAN": {"moments_and_shares": "within VASP's atomic spheres", "nearest_atoms_of_the_replaced_atom_Å": {"P": [2.36, 2.36, 2.36, 2.36]}, "by_charge": {"0": {"nearest_atoms_Å": {"P": [2.08, 2.08, 2.09, 2.09]}, "guest_off_its_site_Å": 0.02, "largest_move_of_a_host_atom_Å": 0.29, "the_cell's_moment_μB": 0, "highest_filled_orbital": {"eV": -0.11, "percent_on_the_guest": 0}, "lowest_empty_orbital": {"eV": 2.11, "percent_on_the_guest": 11}}}}, "HSE06": {"moments_and_shares": "Hirshfeld's and Voronoi's, in our DFT code", "nearest_atoms_of_the_replaced_atom_Å": {"P": [2.36, 2.36, 2.36, 2.36]}, "by_charge": {"0": {"nearest_atoms_Å": {"P": [2.08, 2.08, 2.09, 2.09]}, "guest_off_its_site_Å": 0.03, "largest_move_of_a_host_atom_Å": 0.29, "the_cell's_moment_μB": 0, "highest_filled_orbital": {"eV": -0.17, "percent_on_the_guest": 1}, "lowest_empty_orbital": {"eV": 2.56, "percent_on_the_guest": 8}}}}, "DD-RSH-CAM": {"moments_and_shares": "Hirshfeld's and Voronoi's, in our DFT code", "nearest_atoms_of_the_replaced_atom_Å": {"P": [2.36, 2.36, 2.36, 2.36]}, "by_charge": {"0": {"nearest_atoms_Å": {"P": [2.08, 2.08, 2.08, 2.08]}, "guest_off_its_site_Å": 0.03, "largest_move_of_a_host_atom_Å": 0.3, "the_cell's_moment_μB": 0, "highest_filled_orbital": {"eV": -0.16, "percent_on_the_guest": 1}, "lowest_empty_orbital": {"eV": 2.62, "percent_on_the_guest": 8}}}}}, "structure": {"host": {"relaxed_in": "r²SCAN", "relaxed_by": "our DFT code", "cell": {"a": 5.452}, "sites": [["Ga", "4a", 0, 0, 0], ["P", "4c", 0.25, 0.25, 0.25]], "starting_structure": "a measured one from the Crystallography Open Database"}, "defect_in_r²SCAN": {"supercell_vectors_Å": [[-8.178, 0.0, 8.178], [0.0, 8.178, 8.178], [-8.178, 8.178, 0.0]], "the_16_nearest_atoms_from_the_guest_by_charge_Å": {"0": [["P", 1.21, -1.18, -1.22], ["P", -1.22, -1.18, 1.21], ["P", 1.2, 1.23, 1.19], ["P", -1.2, 1.22, -1.2], ["Ga", 2.68, -2.66, 0.0], ["Ga", 0.0, -2.66, 2.68], ["Ga", -0.01, -2.66, -2.69], ["Ga", -2.69, -2.66, -0.01], ["Ga", 2.68, 0.02, 2.68], ["Ga", 2.68, 0.03, -2.69], ["Ga", -2.69, 0.03, 2.68], ["Ga", -2.69, 0.02, -2.69], ["Ga", -0.01, 2.71, 2.68], ["Ga", 2.68, 2.71, -0.01], ["Ga", -2.69, 2.71, 0.0], ["Ga", 0.01, 2.71, -2.69]]}}}, "notes": {"on all the methods": ["Charges from +2 to −4 were calculated, in a supercell of 54 atoms whose images lie 11.6 Å apart. There, at one mean-value k-point, away from Γ, VASP relaxed 32 defect structures with PBEsol, and then, with r²SCAN, the best at each charge that the defect held. A relaxation stops, often at its first step in the second functional, once it is predicted to gain under 4 meV more in the first or 8 meV in the second (16 after its first step), and that gain is counted. One that runs out of steps may have up to 50 meV left. The size correction (after Kumagai and Oba) uses a static permittivity of 11.4. Of the structures in PBEsol, 8 began from random distortions, at charges of 0 and −1. Where PBEsol left other forms near the best there, the lowest few were relaxed in r²SCAN too. That stage found no clearly lower state that is counted.", "An electron that might trap itself beside it wasn't sought.", "Only the nearest neighbours are listed, so longer bonds may be left out.", "Every value leaves out spin–orbit coupling, which in r²SCAN narrows the host's gap by 0.03 eV (1%).", "The host was relaxed with its symmetry kept. On a coarser k-mesh that both codes took, VASP's gap with the supercell's PAW files differs from our DFT code's in HSE06 by +0.000 eV (+0.0%), and in DD-RSH-CAM by +0.011 eV (+0.5%).", "DD-RSH-CAM's share of exact exchange comes from the electronic permittivity in r²SCAN, and wasn't made self-consistent. Fitted to the screening in the random-phase approximation on r²SCAN's bands, its inverse range is 1.25 Å⁻¹.", "The search can still miss a lower structure. In 91 settled defects of a random sample, twelve further random starting structures at each charge that they held lowered the least energy at some Fermi level by over 0.1 eV in 11, in r²SCAN's first supercell. The median of those falls was 0.4 eV (17% of the gap), and the largest 1.9 eV. Counting unstable charges too, 27 of 424 states fell by over 0.1 eV. This record's values include no such further random structures.", "To scale any error here, 0.1 eV is 4.4% of this crystal's gap in HSE06. The tests and other runs of ours that the methods' notes cite mostly used earlier builds of the programs."], "on r²SCAN": ["Aligned by the mean electrostatic potential, HSE06's valence-band top lies 0.25 eV below r²SCAN's, and its conduction-band bottom 0.16 eV above r²SCAN's, whose gap is 1.85 eV with the supercell's settings. Unless it is said below, a deep level stays put while those edges move, so its depth changes by that edge's shift.", "With r²SCAN, VASP also relaxed the states that are stable or nearly so in a larger supercell, of 128 atoms whose images lie 15.4 Å apart, and corrected them likewise. That changed their energies by −0.13 eV at 0. One more state was run in that cell, but at a charge of −1, a carrier that was held in the first cell didn't stay localised there by our test, which can be too strict, so its energy is less sure. The results include those changes, while the structures are the first cell's. Any other charge takes the change of the nearest one that was repeated. Counting from the valence-band top, the first cell alone gave no level in the gap. A still larger cell might move the formation energy by up to as much again, either way.", "The defect is neutral at every Fermi level, with no level in the gap. No negative state was found to be stable in the gap (though the crossing (0/−1) lies only 0.13 eV inside the conduction band).", "At a charge of 0, it has 4 P at 2.09 Å, where Ga had 4 P at 2.36 Å.", "These numbers aren't settled, and are only for information. With the Fermi level at the valence-band top, the formation energy came out at 6.48 eV at a charge of −2.", "With the Fermi level at the valence-band top, the formation energy is 2.57 eV at a charge of +2, 9.67 eV at −3 and 13.15 eV at −4. By these runs those charges are never stable, and in a larger cell the defect may not keep them.", "The chemical potentials rest on energies at 0 K in r²SCAN, by our DFT code, of the elements, the host and any competing phases, each relaxed within its symmetry and searched for lower magnetic states in small cells. Those phases were picked from lists of known and predicted crystals by earlier calculations and learned potentials' estimates, so one may have been missed. Unmeasured cells that seem to be only the host with a little of the guest weren't counted.", "The formation energy depends only on the difference between the two chemical potentials, and other pairs may give the same."], "on HSE06": ["Our DFT code then relaxed the perfect cell and six of the defect's structures in HSE06, on the same lattice. The perfect cell's atoms hardly moved. The valence-band top is the perfect cell's highest level, moved by HSE06's step from its k-point to the true top, and the gap of 2.3 eV is HSE06's by our DFT code.", "At each structure's end our DFT code searched for a lower electronic state, with the net spin free. The atoms were held in that search, so it can miss a state that is lower only once they have moved. For the states that count it found none more than 0.03 eV lower.", "With r²SCAN, VASP also relaxed the states that are stable or nearly so in a larger supercell, of 128 atoms whose images lie 15.4 Å apart, and corrected them likewise. That changed their energies by −0.13 eV at 0. One more state was run in that cell, but at a charge of −1, a carrier that was held in the first cell didn't stay localised there by our test, which can be too strict, so its energy is less sure. HSE06 wasn't run in that cell, and its energies at those charges are given the same changes. Any other charge takes the change of the nearest one that was repeated.", "The defect is neutral at every Fermi level, with no level found in the gap. No positive state was found to be stable in the gap. No negative state was found to be stable in the gap (though the crossing (0/−1) lies only 0.20 eV inside the conduction band).", "Counting from the valence-band top, the study from r²SCAN's energies, in the same gap, has no level in the gap.", "At a charge of 0, it has 4 P at 2.09 Å, where Ga had 4 P at 2.36 Å.", "The defect's own relaxation in HSE06 gained 0.01 eV at +2, 0.00 eV at 0, 0.00 eV at −1, 0.01 eV at −2, 0.01 eV at −3 and 0.01 eV at −4."], "on DD-RSH-CAM": ["Our DFT code then relaxed the perfect cell and six of the defect's structures in DD-RSH-CAM, on the same lattice. The perfect cell's atoms hardly moved. The valence-band top is the perfect cell's highest level, moved by DD-RSH-CAM's step from its k-point to the true top, and the gap of 2.3 eV is DD-RSH-CAM's by our DFT code. DD-RSH-CAM's share of exact exchange falls from 100% at short range to 11% at long range, which is the inverse of the crystal's electronic permittivity, and is half way between at 0.4 Å.", "At each structure's end our DFT code searched for a lower electronic state, with the net spin free. The atoms were held in that search, so it can miss a state that is lower only once they have moved. For the states that count it found none more than 0.03 eV lower.", "With r²SCAN, VASP also relaxed the states that are stable or nearly so in a larger supercell, of 128 atoms whose images lie 15.4 Å apart, and corrected them likewise. That changed their energies by −0.13 eV at 0. One more state was run in that cell, but at a charge of −1, a carrier that was held in the first cell didn't stay localised there by our test, which can be too strict, so its energy is less sure. DD-RSH-CAM wasn't run in that cell, and its energies at those charges are given the same changes. Any other charge takes the change of the nearest one that was repeated.", "The defect is neutral at every Fermi level, with no level found in the gap. No positive state was found to be stable in the gap. No negative state was found to be stable in the gap (though the crossing (0/−1) lies only 0.15 eV inside the conduction band).", "Counting from the valence-band top, the study from r²SCAN's energies, in HSE06's gap of 2.3 eV, has no level in the gap.", "At a charge of 0, it has 4 P at 2.08 Å, where Ga had 4 P at 2.36 Å.", "The defect's own relaxation in DD-RSH-CAM gained 0.01 eV at +2, 0.01 eV at 0, 0.01 eV at −1, 0.01 eV at −2, 0.01 eV at −3 and 0.02 eV at −4."]}, "run_times": ["HSE06 single point, with a search for lower states, in our DFT code (54 atoms): 87 s on 8 vCPUs (AMD EPYC).", "HSE06 relaxation, with a search for lower states, in our DFT code, 7 runs (54 atoms): 44 to 824 s each on 8 vCPUs (AMD EPYC, Intel Xeon).", "HSE06 band edges of the host in our DFT code (2 atoms): 6 s on 16 vCPUs (AMD EPYC).", "DD-RSH-CAM single point, with a search for lower states, in our DFT code (54 atoms): 125 s on 8 vCPUs (AMD EPYC).", "DD-RSH-CAM relaxation, with a search for lower states, in our DFT code, 7 runs (54 atoms): 57 to 1,430 s each on 8 vCPUs (AMD EPYC, Intel Xeon).", "DD-RSH-CAM band edges of the host in our DFT code (2 atoms): 6 s on 16 vCPUs (AMD EPYC).", "HSE06 single point of a reference in our DFT code, 2 runs (4 to 12 atoms): 18 to 23 s each on 8 vCPUs (AMD EPYC).", "r²SCAN single point, with a search for lower states, in our DFT code, 2 runs (54 atoms): 28 to 62 s each on 8 vCPUs (AMD EPYC, Intel Xeon).", "r²SCAN single point of a reference in our DFT code, 2 runs (4 to 12 atoms): 5 to 6 s each on 8 vCPUs (AMD EPYC)."]}